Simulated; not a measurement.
{"material": "amorphous Si₀.₇Hf₀.₃O₂ on GaN", "family": "amorphous insulators on GaN and silicon carbide", "design": {"channel": "GaN", "host": "Si", "guest": "Hf", "share": 0.3, "nitrogen": 0}, "what": "one periodic stack of amorphous Si₀.₇Hf₀.₃O₂ and GaN(0001), with two interfaces", "formula": "Ga120Hf12H18N120O89Si28", "method": "Quenched from the melt with the learned potential PET-MAD, and partly relaxed in r²SCAN with the channel's inner planes held. The barriers use this stack's line-up, HSE06 edges for the channel, and dielectric-dependent PBE0 edges for the vibrating glass. The channel is two mirrored halves, whose backs are capped with hydrogen and face each other across a gap.", "check_against_measurements": {"summary": "Barriers for holes were compared with 18 photoemission values from three groups, mostly of simple oxides on GaN. A change of insulator within one group's values was 0.63 eV off, against 1.03 eV for predicting no change, but among the metal oxides alone it was hardly better than predicting no change. Barriers for electrons failed the same check (1.6 eV off, no better than no change), and oxynitrides, the interface's own dipole and the other properties are unchecked.", "properties": {"barrier for holes": {"bar": "missed, with an error in a change of 0.63 eV, where 0.5 was allowed and predicting no change gives 1.03", "least_change_taken_as_resolved": "0.65 eV"}}, "failed": {"barrier for electrons": "an error in a change of 1.63 eV, against a bar of 0.50 and 1.60 for predicting no change"}}, "caveats": ["The hybrid's gaps of these glasses can miss those of real films by about 2 eV either way. Silica's is 9.9 eV against a measured 8.9 (Afanas'ev and Stesmans, 2000), and MgO's barriers on GaN are 2.3 eV for holes and 0.1 for electrons, against a measured 1.2 and 2.8 (Supardan and colleagues, 2019)."], "caution": "Some of these results are doubtful; see the notes after them.", "against_photoemission": "This very pair wasn't compared. In the check's SiO₂ on GaN, the barrier for holes is within 0.1 eV of the median of 2 series of measurements (whose values span 1.2 eV). This design may miss by another amount.", "quench_ps": 13.8, "barriers_ev": {"electrons": 3.725, "holes": 1.567}, "r2scan_gap_at_one_k_point_ev": 1.786, "largest_force_left_ev_angstrom": 0.075, "structure_from_learned_potential": {"lattice_angstrom": [[9.567, 5.524, 0.0], [-9.567, 5.524, 0.0], [0.0, 0.0, 49.246]], "sites_fractional": [["Ga", 0.0031, 0.5063, 0.5715], ["Ga", 0.1725, 0.8352, 0.5678], ["Ga", 0.0092, 0.0159, 0.5684], ["Ga", 0.1558, 0.3164, 0.5687], ["Ga", 0.3314, 0.666, 0.5705], ["Ga", 0.3408, 0.1699, 0.5682], ["Ga", 0.4989, 0.5046, 0.5682], ["Ga", 0.6673, 0.8319, 0.5665], ["Ga", 0.5046, 0.0042, 0.5668], ["Ga", 0.673, 0.3552, 0.577], ["Ga", 0.8374, 0.6816, 0.5682], ["Ga", 0.8327, 0.1637, 0.5729], ["N", 0.1668, 0.6659, 0.5556], ["N", 0.3394, 0.0027, 0.5552], ["N", 0.1787, 0.1695, 0.5538], ["N", 0.3238, 0.4931, 0.5579], ["N", 0.5003, 0.8333, 0.5562], ["N", 0.5083, 0.3405, 0.5581], ["N", 0.6652, 0.6682, 0.5538], ["N", 0.8335, 0.0018, 0.5568], ["N", 0.6729, 0.1805, 0.5601], ["N", 0.8364, 0.5094, 0.559], ["N", 0.0092, 0.846, 0.5568], ["N", 0.9953, 0.3324, 0.5587], ["Ga", 0.1664, 0.6658, 0.5168], ["Ga", 0.3336, 0.0002, 0.5162], ["Ga", 0.1686, 0.1672, 0.5154], ["Ga", 0.3318, 0.499, 0.5175], ["Ga", 0.4992, 0.8325, 0.5165], ["Ga", 0.5026, 0.3345, 0.5178], ["Ga", 0.6665, 0.6666, 0.5155], ["Ga", 0.8335, 0.0008, 0.5168], ["Ga", 0.6691, 0.171, 0.5185], ["Ga", 0.833, 0.5001, 0.5184], ["Ga", 0.0015, 0.8352, 0.5169], ["Ga", 0.999, 0.3335, 0.5179], ["N", 0.0, 0.5, 0.504], ["N", 0.1667, 0.8333, 0.504], ["N", 0.0, 0.0, 0.504], ["N", 0.1667, 0.3333, 0.504], ["N", 0.3333, 0.6667, 0.504], ["N", 0.3333, 0.1667, 0.504], ["N", 0.5, 0.5, 0.504], ["N", 0.6667, 0.8333, 0.504], ["N", 0.5, 0.0, 0.504], ["N", 0.6667, 0.3333, 0.504], ["N", 0.8333, 0.6667, 0.504], ["N", 0.8333, 0.1667, 0.504], ["Ga", 0.0, 0.5, 0.4643], ["Ga", 0.1667, 0.8333, 0.4643], ["Ga", 0.0, 0.0, 0.4643], ["Ga", 0.1667, 0.3333, 0.4643], ["Ga", 0.3333, 0.6667, 0.4643], ["Ga", 0.3333, 0.1667, 0.4643], ["Ga", 0.5, 0.5, 0.4643], ["Ga", 0.6667, 0.8333, 0.4643], ["Ga", 0.5, 0.0, 0.4643], ["Ga", 0.6667, 0.3333, 0.4643], ["Ga", 0.8333, 0.6667, 0.4643], ["Ga", 0.8333, 0.1667, 0.4643], ["N", 0.1667, 0.6667, 0.4513], ["N", 0.3333, 1.0, 0.4513], ["N", 0.1667, 0.1667, 0.4513], ["N", 0.3333, 0.5, 0.4513], ["N", 0.5, 0.8333, 0.4513], ["N", 0.5, 0.3333, 0.4513], ["N", 0.6667, 0.6667, 0.4513], ["N", 0.8333, 1.0, 0.4513], ["N", 0.6667, 0.1667, 0.4513], ["N", 0.8333, 0.5, 0.4513], ["N", 0.0, 0.8333, 0.4513], ["N", 1.0, 0.3333, 0.4513], ["Ga", 0.1667, 0.6667, 0.4115], ["Ga", 0.3333, 1.0, 0.4115], ["Ga", 0.1667, 0.1667, 0.4115], ["Ga", 0.3333, 0.5, 0.4115], ["Ga", 0.5, 0.8333, 0.4115], ["Ga", 0.5, 0.3333, 0.4115], ["Ga", 0.6667, 0.6667, 0.4115], ["Ga", 0.8333, 1.0, 0.4115], ["Ga", 0.6667, 0.1667, 0.4115], ["Ga", 0.8333, 0.5, 0.4115], ["Ga", 0.0, 0.8333, 0.4115], ["Ga", 1.0, 0.3333, 0.4115], ["N", 0.0, 0.5, 0.3985], ["N", 0.1667, 0.8333, 0.3985], ["N", 0.0, 0.0, 0.3985], ["N", 0.1667, 0.3333, 0.3985], ["N", 0.3333, 0.6667, 0.3985], ["N", 0.3333, 0.1667, 0.3985], ["N", 0.5, 0.5, 0.3985], ["N", 0.6667, 0.8333, 0.3985], ["N", 0.5, 0.0, 0.3985], ["N", 0.6667, 0.3333, 0.3985], ["N", 0.8333, 0.6667, 0.3985], ["N", 0.8333, 0.1667, 0.3985], ["Ga", 0.0, 0.5, 0.3588], ["Ga", 0.1667, 0.8333, 0.3588], ["Ga", 0.0, 0.0, 0.3588], ["Ga", 0.1667, 0.3333, 0.3588], ["Ga", 0.3333, 0.6667, 0.3588], ["Ga", 0.3333, 0.1667, 0.3588], ["Ga", 0.5, 0.5, 0.3588], ["Ga", 0.6667, 0.8333, 0.3588], ["Ga", 0.5, 0.0, 0.3588], ["Ga", 0.6667, 0.3333, 0.3588], ["Ga", 0.8333, 0.6667, 0.3588], ["Ga", 0.8333, 0.1667, 0.3588], ["N", 0.1667, 0.6667, 0.3458], ["N", 0.3333, 1.0, 0.3458], ["N", 0.1667, 0.1667, 0.3458], ["N", 0.3333, 0.5, 0.3458], ["N", 0.5, 0.8333, 0.3458], ["N", 0.5, 0.3333, 0.3458], ["N", 0.6667, 0.6667, 0.3458], ["N", 0.8333, 1.0, 0.3458], ["N", 0.6667, 0.1667, 0.3458], ["N", 0.8333, 0.5, 0.3458], ["N", 0.0, 0.8333, 0.3458], ["N", 1.0, 0.3333, 0.3458], ["H", 0.3333, 1.0, 0.3251], ["H", 0.1667, 0.1667, 0.3251], ["H", 0.3333, 0.5, 0.3251], ["H", 0.5, 0.8333, 0.3251], ["H", 0.6667, 0.6667, 0.3251], ["H", 0.6667, 0.1667, 0.3251], ["H", 0.8333, 0.5, 0.3251], ["H", 0.0, 0.8333, 0.3251], ["H", 1.0, 0.3333, 0.3251], ["Ga", 0.0008, 0.5038, 0.0056], ["Ga", 0.1654, 0.8508, 0.9977], ["Ga", 0.999, 0.0088, 0.9996], ["Ga", 0.1636, 0.3288, 0.0], ["Ga", 0.3335, 0.6632, 0.0002], ["Ga", 0.3406, 0.1696, 0.9984], ["Ga", 0.4974, 0.4959, 0.004], ["Ga", 0.6618, 0.8333, 0.0015], ["Ga", 0.5002, 1.0, 0.0004], ["Ga", 0.6684, 0.3324, 0.0024], ["Ga", 0.8366, 0.6688, 0.0004], ["Ga", 0.8423, 0.1648, 0.995], ["N", 0.1679, 0.6765, 0.0099], ["N", 0.3361, 0.0034, 0.0131], ["N", 0.1744, 0.1686, 0.0127], ["N", 0.3289, 0.4966, 0.0149], ["N", 0.4967, 0.8304, 0.0132], ["N", 0.5026, 0.3313, 0.0144], ["N", 0.6667, 0.6678, 0.0119], ["N", 0.8232, 0.9943, 0.0137], ["N", 0.6717, 0.1647, 0.0119], ["N", 0.834, 0.501, 0.0146], ["N", 0.9972, 0.8396, 0.0131], ["N", 0.9997, 0.3352, 0.0125], ["Ga", 0.1686, 0.6702, 0.0525], ["Ga", 0.3339, 0.001, 0.0524], ["Ga", 0.1685, 0.1668, 0.0523], ["Ga", 0.3318, 0.499, 0.0535], ["Ga", 0.5001, 0.8334, 0.0529], ["Ga", 0.4993, 0.3314, 0.0535], ["Ga", 0.6675, 0.6678, 0.0529], ["Ga", 0.8323, 0.9998, 0.0528], ["Ga", 0.6682, 0.1655, 0.0518], ["Ga", 0.8323, 0.4999, 0.054], ["Ga", 0.0002, 0.8351, 0.0524], ["Ga", 0.9993, 0.3311, 0.0527], ["N", 0.0, 0.5, 0.0657], ["N", 0.1667, 0.8333, 0.0657], ["N", 0.0, 0.0, 0.0657], ["N", 0.1667, 0.3333, 0.0657], ["N", 0.3333, 0.6667, 0.0657], ["N", 0.3333, 0.1667, 0.0657], ["N", 0.5, 0.5, 0.0657], ["N", 0.6667, 0.8333, 0.0657], ["N", 0.5, 0.0, 0.0657], ["N", 0.6667, 0.3333, 0.0657], ["N", 0.8333, 0.6667, 0.0657], ["N", 0.8333, 0.1667, 0.0657], ["Ga", 0.0, 0.5, 0.1055], ["Ga", 0.1667, 0.8333, 0.1055], ["Ga", 0.0, 0.0, 0.1055], ["Ga", 0.1667, 0.3333, 0.1055], ["Ga", 0.3333, 0.6667, 0.1055], ["Ga", 0.3333, 0.1667, 0.1055], ["Ga", 0.5, 0.5, 0.1055], ["Ga", 0.6667, 0.8333, 0.1055], ["Ga", 0.5, 0.0, 0.1055], ["Ga", 0.6667, 0.3333, 0.1055], ["Ga", 0.8333, 0.6667, 0.1055], ["Ga", 0.8333, 0.1667, 0.1055], ["N", 0.1667, 0.6667, 0.1185], ["N", 0.3333, 1.0, 0.1185], ["N", 0.1667, 0.1667, 0.1185], ["N", 0.3333, 0.5, 0.1185], ["N", 0.5, 0.8333, 0.1185], ["N", 0.5, 0.3333, 0.1185], ["N", 0.6667, 0.6667, 0.1185], ["N", 0.8333, 1.0, 0.1185], ["N", 0.6667, 0.1667, 0.1185], ["N", 0.8333, 0.5, 0.1185], ["N", 0.0, 0.8333, 0.1185], ["N", 1.0, 0.3333, 0.1185], ["Ga", 0.1667, 0.6667, 0.1582], ["Ga", 0.3333, 1.0, 0.1582], ["Ga", 0.1667, 0.1667, 0.1582], ["Ga", 0.3333, 0.5, 0.1582], ["Ga", 0.5, 0.8333, 0.1582], ["Ga", 0.5, 0.3333, 0.1582], ["Ga", 0.6667, 0.6667, 0.1582], ["Ga", 0.8333, 1.0, 0.1582], ["Ga", 0.6667, 0.1667, 0.1582], ["Ga", 0.8333, 0.5, 0.1582], ["Ga", 0.0, 0.8333, 0.1582], ["Ga", 1.0, 0.3333, 0.1582], ["N", 0.0, 0.5, 0.1712], ["N", 0.1667, 0.8333, 0.1712], ["N", 0.0, 0.0, 0.1712], ["N", 0.1667, 0.3333, 0.1712], ["N", 0.3333, 0.6667, 0.1712], ["N", 0.3333, 0.1667, 0.1712], ["N", 0.5, 0.5, 0.1712], ["N", 0.6667, 0.8333, 0.1712], ["N", 0.5, 0.0, 0.1712], ["N", 0.6667, 0.3333, 0.1712], ["N", 0.8333, 0.6667, 0.1712], ["N", 0.8333, 0.1667, 0.1712], ["Ga", 0.0, 0.5, 0.211], ["Ga", 0.1667, 0.8333, 0.211], ["Ga", 0.0, 0.0, 0.211], ["Ga", 0.1667, 0.3333, 0.211], ["Ga", 0.3333, 0.6667, 0.211], ["Ga", 0.3333, 0.1667, 0.211], ["Ga", 0.5, 0.5, 0.211], ["Ga", 0.6667, 0.8333, 0.211], ["Ga", 0.5, 0.0, 0.211], ["Ga", 0.6667, 0.3333, 0.211], ["Ga", 0.8333, 0.6667, 0.211], ["Ga", 0.8333, 0.1667, 0.211], ["N", 0.1667, 0.6667, 0.224], ["N", 0.3333, 1.0, 0.224], ["N", 0.1667, 0.1667, 0.224], ["N", 0.3333, 0.5, 0.224], ["N", 0.5, 0.8333, 0.224], ["N", 0.5, 0.3333, 0.224], ["N", 0.6667, 0.6667, 0.224], ["N", 0.8333, 1.0, 0.224], ["N", 0.6667, 0.1667, 0.224], ["N", 0.8333, 0.5, 0.224], ["N", 0.0, 0.8333, 0.224], ["N", 1.0, 0.3333, 0.224], ["H", 0.3333, 1.0, 0.2447], ["H", 0.1667, 0.1667, 0.2447], ["H", 0.3333, 0.5, 0.2447], ["H", 0.5, 0.8333, 0.2447], ["H", 0.6667, 0.6667, 0.2447], ["H", 0.6667, 0.1667, 0.2447], ["H", 0.8333, 0.5, 0.2447], ["H", 0.0, 0.8333, 0.2447], ["H", 1.0, 0.3333, 0.2447], ["O", 0.945, 0.477, 0.8851], ["O", 0.3231, 0.8295, 0.8769], ["O", 0.2012, 0.2635, 0.8585], ["Si", 0.3592, 0.0731, 0.6911], ["Si", 0.3459, 0.492, 0.9539], ["Hf", 0.3468, 0.017, 0.8775], ["Si", 0.662, 0.1641, 0.8969], ["O", 0.3698, 0.182, 0.9595], ["O", 0.5382, 0.5158, 0.7052], ["O", 0.0666, 0.2745, 0.657], ["Si", 0.6832, 0.9245, 0.6737], ["Hf", 0.3457, 0.4044, 0.8826], ["O", 0.7485, 0.8202, 0.8398], ["Hf", 0.178, 0.7236, 0.7785], ["O", 0.6938, 0.4119, 0.6146], ["O", 0.5138, 0.9939, 0.6059], ["O", 0.9025, 0.9482, 0.7951], ["Si", 0.6363, 0.9695, 0.6198], ["Hf", 0.278, 0.3088, 0.7842], ["O", 0.8161, 0.5107, 0.6665], ["O", 0.3672, 0.2001, 0.7981], ["O", 0.416, 0.788, 0.9229], ["O", 0.2069, 0.6129, 0.8057], ["O", 0.6793, 0.2887, 0.9185], ["O", 0.2362, 0.9099, 0.7925], ["Si", 0.3433, 0.0521, 0.8095], ["O", 0.649, 0.8794, 0.9516], ["O", 0.1396, 0.1228, 0.7665], ["O", 0.8626, 0.0437, 0.9185], ["O", 0.4187, 0.2319, 0.7032], ["O", 0.0469, 0.1598, 0.5966], ["O", 0.4669, 0.4631, 0.9676], ["Si", 0.5436, 0.6645, 0.7082], ["O", 0.0193, 0.5227, 0.6084], ["Hf", 0.5785, 0.7123, 0.8621], ["Hf", 0.9867, 0.1067, 0.6356], ["O", 0.1523, 0.9342, 0.966], ["O", 0.6568, 0.8036, 0.8986], ["O", 0.3858, 0.5185, 0.7977], ["O", 0.9507, 0.7821, 0.674], ["O", 0.4204, 0.2828, 0.8991], ["O", 0.3797, 0.6335, 0.7114], ["Si", 0.965, 0.3417, 0.8805], ["Si", 0.7807, 0.3314, 0.9459], ["O", 0.4191, 0.0932, 0.6605], ["Hf", 0.3478, 0.0071, 0.6252], ["O", 0.834, 0.8161, 0.9379], ["O", 0.188, 0.0031, 0.69], ["O", 0.1876, 0.3695, 0.9625], ["Si", 0.4546, 0.3745, 0.6863], ["Si", 0.5283, 0.9164, 0.94], ["Hf", 0.5149, 0.3636, 0.9335], ["O", 0.6919, 0.9827, 0.8105], ["O", 0.0693, 0.6389, 0.6892], ["O", 0.6278, 0.7599, 0.7337], ["O", 0.2194, 0.5507, 0.6583], ["O", 0.6709, 0.3513, 0.965], ["O", 0.9341, 0.0872, 0.8398], ["O", 0.82, 0.7589, 0.6], ["O", 0.827, 0.2267, 0.959], ["Si", 0.6698, 0.6889, 0.6153], ["Si", 0.9732, 0.7321, 0.7442], ["O", 0.6382, 0.8267, 0.6088], ["O", 0.9303, 0.467, 0.9387], ["Si", 0.7495, 0.8846, 0.9244], ["O", 0.1411, 0.4153, 0.705], ["O", 0.4699, 0.9677, 0.9643], ["O", 0.6043, 0.0204, 0.7632], ["Si", 0.9994, 0.5706, 0.9122], ["O", 0.2072, 0.6123, 0.7435], ["Si", 0.9813, 0.0034, 0.7659], ["Si", 0.6893, 0.4777, 0.6442], ["Si", 0.9193, 0.6337, 0.6873], ["Hf", 0.0236, 0.1966, 0.9356], ["O", 0.6961, 0.631, 0.6433], ["O", 0.5875, 0.9475, 0.6509], ["O", 0.1642, 0.6377, 0.9134], ["O", 0.6108, 0.0352, 0.9174], ["O", 0.5314, 0.5594, 0.6032], ["O", 0.2853, 0.4082, 0.748], ["Si", 0.1876, 0.4082, 0.6735], ["Si", 0.8196, 0.9589, 0.8213], ["O", 0.3269, 0.6742, 0.6071], ["O", 0.5473, 0.1351, 0.8747], ["O", 0.4894, 0.045, 0.8092], ["O", 0.3175, 0.3775, 0.6756], ["O", 0.8255, 0.97, 0.6572], ["O", 0.2024, 0.8349, 0.6042], ["Si", 0.0734, 0.2413, 0.8387], ["O", 0.451, 0.7179, 0.8352], ["O", 0.1458, 0.1201, 0.9316], ["O", 0.2889, 0.0343, 0.8409], ["O", 0.8749, 0.6466, 0.9661], ["O", 0.8089, 0.2079, 0.8834], ["O", 0.7002, 0.0157, 0.7001], ["O", 0.5204, 0.5158, 0.8636], ["O", 0.3768, 0.4546, 0.9241], ["Si", 0.3706, 0.6486, 0.8074], ["O", 0.6019, 0.7589, 0.6809], ["O", 0.3534, 0.6035, 0.8839], ["O", 0.0648, 0.332, 0.9041], ["O", 0.0931, 0.0056, 0.6413], ["O", 0.6812, 0.5447, 0.9266], ["O", 0.0254, 0.3491, 0.8508], ["O", 0.1975, 0.8388, 0.6529], ["Hf", 0.2416, 0.748, 0.7099], ["O", 0.9749, 0.1213, 0.9744], ["Si", 0.3132, 0.712, 0.8978], ["Si", 0.5559, 0.9625, 0.794], ["Hf", 0.1767, 0.6552, 0.6295], ["O", 0.9758, 0.6499, 0.7713], ["O", 0.3807, 0.9514, 0.7057], ["Si", 0.8322, 0.6702, 0.9361], ["O", 0.8749, 0.6339, 0.7191], ["O", 0.4363, 0.7953, 0.7873], ["O", 0.95, 0.6848, 0.9143], ["O", 0.7902, 0.0991, 0.6111], ["O", 0.5468, 0.3788, 0.6606], ["O", 0.2842, 0.9988, 0.9164], ["O", 0.1263, 0.2798, 0.8082], ["O", 0.3461, 0.152, 0.6047], ["Hf", 0.7016, 0.964, 0.738], ["Si", 0.1012, 0.9053, 0.6644], ["O", 0.1429, 0.8008, 0.7362], ["Si", 0.2486, 0.5004, 0.7297], ["Si", 0.2349, 0.0496, 0.9423], ["O", 0.9475, 0.8596, 0.7497], ["O", 0.3663, 0.6369, 0.9649], ["O", 0.8919, 0.0587, 0.7488]]}, "structure_after_r2scan": {"lattice_angstrom": [[9.567, 5.524, 0.0], [-9.567, 5.524, 0.0], [0.0, 0.0, 49.246]], "sites_fractional": [["Ga", 0.0033, 0.5046, 0.5715], ["Ga", 0.1718, 0.8334, 0.5683], ["Ga", 0.0081, 0.014, 0.5685], ["Ga", 0.1562, 0.3157, 0.5689], ["Ga", 0.3316, 0.6655, 0.5707], ["Ga", 0.3404, 0.1692, 0.5683], ["Ga", 0.4992, 0.5038, 0.5683], ["Ga", 0.6675, 0.8311, 0.567], ["Ga", 0.5033, 0.0029, 0.5674], ["Ga", 0.6727, 0.3537, 0.5767], ["Ga", 0.8372, 0.6803, 0.5684], ["Ga", 0.8309, 0.1619, 0.5728], ["N", 0.1671, 0.665, 0.5557], ["N", 0.3385, 0.0012, 0.5553], ["N", 0.1776, 0.1684, 0.5538], ["N", 0.3243, 0.4927, 0.558], ["N", 0.5008, 0.8332, 0.5563], ["N", 0.5079, 0.3399, 0.5579], ["N", 0.6655, 0.6678, 0.5539], ["N", 0.8331, 0.0006, 0.5566], ["N", 0.6715, 0.1789, 0.5599], ["N", 0.8368, 0.5087, 0.5589], ["N", 0.0087, 0.8445, 0.5569], ["N", 0.9951, 0.3301, 0.5588], ["Ga", 0.1665, 0.6659, 0.517], ["Ga", 0.3336, 1.0, 0.5164], ["Ga", 0.1685, 0.1671, 0.5155], ["Ga", 0.3317, 0.499, 0.5176], ["Ga", 0.4993, 0.8327, 0.5168], ["Ga", 0.5026, 0.3345, 0.5179], ["Ga", 0.6666, 0.6667, 0.5156], ["Ga", 0.8333, 0.0006, 0.5169], ["Ga", 0.6686, 0.1706, 0.5186], ["Ga", 0.833, 0.5002, 0.5184], ["Ga", 0.0016, 0.8352, 0.5171], ["Ga", 0.9989, 0.3331, 0.518], ["N", 0.0, 0.5, 0.504], ["N", 0.1667, 0.8333, 0.504], ["N", 0.0, 0.0, 0.504], ["N", 0.1667, 0.3333, 0.504], ["N", 0.3333, 0.6667, 0.504], ["N", 0.3333, 0.1667, 0.504], ["N", 0.5, 0.5, 0.504], ["N", 0.6667, 0.8333, 0.504], ["N", 0.5, 0.0, 0.504], ["N", 0.6667, 0.3333, 0.504], ["N", 0.8333, 0.6667, 0.504], ["N", 0.8333, 0.1667, 0.504], ["Ga", 0.0, 0.5, 0.4643], ["Ga", 0.1667, 0.8333, 0.4643], ["Ga", 0.0, 0.0, 0.4643], ["Ga", 0.1667, 0.3333, 0.4643], ["Ga", 0.3333, 0.6667, 0.4643], ["Ga", 0.3333, 0.1667, 0.4643], ["Ga", 0.5, 0.5, 0.4643], ["Ga", 0.6667, 0.8333, 0.4643], ["Ga", 0.5, 0.0, 0.4643], ["Ga", 0.6667, 0.3333, 0.4643], ["Ga", 0.8333, 0.6667, 0.4643], ["Ga", 0.8333, 0.1667, 0.4643], ["N", 0.1667, 0.6667, 0.4513], ["N", 0.3333, 1.0, 0.4513], ["N", 0.1667, 0.1667, 0.4513], ["N", 0.3333, 0.5, 0.4513], ["N", 0.5, 0.8333, 0.4513], ["N", 0.5, 0.3333, 0.4513], ["N", 0.6667, 0.6667, 0.4513], ["N", 0.8333, 1.0, 0.4513], ["N", 0.6667, 0.1667, 0.4513], ["N", 0.8333, 0.5, 0.4513], ["N", 0.0, 0.8333, 0.4513], ["N", 1.0, 0.3333, 0.4513], ["Ga", 0.1667, 0.6667, 0.4115], ["Ga", 0.3333, 1.0, 0.4115], ["Ga", 0.1667, 0.1667, 0.4115], ["Ga", 0.3333, 0.5, 0.4115], ["Ga", 0.5, 0.8333, 0.4115], ["Ga", 0.5, 0.3333, 0.4115], ["Ga", 0.6667, 0.6667, 0.4115], ["Ga", 0.8333, 1.0, 0.4115], ["Ga", 0.6667, 0.1667, 0.4115], ["Ga", 0.8333, 0.5, 0.4115], ["Ga", 0.0, 0.8333, 0.4115], ["Ga", 1.0, 0.3333, 0.4115], ["N", 0.0, 0.5, 0.3985], ["N", 0.1667, 0.8333, 0.3985], ["N", 0.0, 0.0, 0.3985], ["N", 0.1667, 0.3333, 0.3985], ["N", 0.3333, 0.6667, 0.3985], ["N", 0.3333, 0.1667, 0.3985], ["N", 0.5, 0.5, 0.3985], ["N", 0.6667, 0.8333, 0.3985], ["N", 0.5, 0.0, 0.3985], ["N", 0.6667, 0.3333, 0.3985], ["N", 0.8333, 0.6667, 0.3985], ["N", 0.8333, 0.1667, 0.3985], ["Ga", 0.0, 0.5, 0.3588], ["Ga", 0.1667, 0.8333, 0.3588], ["Ga", 0.0, 0.0, 0.3588], ["Ga", 0.1667, 0.3333, 0.3588], ["Ga", 0.3333, 0.6667, 0.3588], ["Ga", 0.3333, 0.1667, 0.3588], ["Ga", 0.5, 0.5, 0.3588], ["Ga", 0.6667, 0.8333, 0.3588], ["Ga", 0.5, 0.0, 0.3588], ["Ga", 0.6667, 0.3333, 0.3588], ["Ga", 0.8333, 0.6667, 0.3588], ["Ga", 0.8333, 0.1667, 0.3588], ["N", 0.1667, 0.6667, 0.3458], ["N", 0.3333, 1.0, 0.3458], ["N", 0.1667, 0.1667, 0.3458], ["N", 0.3333, 0.5, 0.3458], ["N", 0.5, 0.8333, 0.3458], ["N", 0.5, 0.3333, 0.3458], ["N", 0.6667, 0.6667, 0.3458], ["N", 0.8333, 1.0, 0.3458], ["N", 0.6667, 0.1667, 0.3458], ["N", 0.8333, 0.5, 0.3458], ["N", 0.0, 0.8333, 0.3458], ["N", 1.0, 0.3333, 0.3458], ["H", 0.3333, 1.0, 0.3251], ["H", 0.1667, 0.1667, 0.3251], ["H", 0.3333, 0.5, 0.3251], ["H", 0.5, 0.8333, 0.3251], ["H", 0.6667, 0.6667, 0.3251], ["H", 0.6667, 0.1667, 0.3251], ["H", 0.8333, 0.5, 0.3251], ["H", 0.0, 0.8333, 0.3251], ["H", 1.0, 0.3333, 0.3251], ["Ga", 0.9986, 0.5014, 0.0048], ["Ga", 0.163, 0.8481, 0.9978], ["Ga", 0.9997, 0.0052, 0.9989], ["Ga", 0.161, 0.3255, 0.9996], ["Ga", 0.3329, 0.6611, 0.9999], ["Ga", 0.3386, 0.1671, 0.9984], ["Ga", 0.4958, 0.4934, 0.0037], ["Ga", 0.6611, 0.8315, 0.0], ["Ga", 0.498, 0.9964, 0.0003], ["Ga", 0.6663, 0.3292, 0.0024], ["Ga", 0.8354, 0.6654, 0.0002], ["Ga", 0.841, 0.1613, 0.9952], ["N", 0.1667, 0.674, 0.0099], ["N", 0.3345, 0.0011, 0.013], ["N", 0.1734, 0.1668, 0.0127], ["N", 0.3274, 0.4941, 0.0147], ["N", 0.4963, 0.8279, 0.0131], ["N", 0.5008, 0.3289, 0.0143], ["N", 0.6656, 0.6656, 0.0115], ["N", 0.8224, 0.9911, 0.0135], ["N", 0.6695, 0.1616, 0.012], ["N", 0.8321, 0.4978, 0.0147], ["N", 0.995, 0.8358, 0.0133], ["N", 0.9982, 0.3332, 0.0123], ["Ga", 0.1683, 0.6698, 0.0522], ["Ga", 0.3337, 0.0009, 0.0523], ["Ga", 0.1683, 0.1667, 0.0522], ["Ga", 0.3316, 0.4988, 0.0533], ["Ga", 0.5004, 0.8332, 0.0527], ["Ga", 0.4991, 0.3312, 0.0534], ["Ga", 0.6674, 0.668, 0.0524], ["Ga", 0.8319, 0.9992, 0.0524], ["Ga", 0.6678, 0.1649, 0.0517], ["Ga", 0.8322, 0.4997, 0.0538], ["Ga", 0.9997, 0.8348, 0.0524], ["Ga", 0.9992, 0.3312, 0.0525], ["N", 0.0, 0.5, 0.0657], ["N", 0.1667, 0.8333, 0.0657], ["N", 0.0, 0.0, 0.0657], ["N", 0.1667, 0.3333, 0.0657], ["N", 0.3333, 0.6667, 0.0657], ["N", 0.3333, 0.1667, 0.0657], ["N", 0.5, 0.5, 0.0657], ["N", 0.6667, 0.8333, 0.0657], ["N", 0.5, 0.0, 0.0657], ["N", 0.6667, 0.3333, 0.0657], ["N", 0.8333, 0.6667, 0.0657], ["N", 0.8333, 0.1667, 0.0657], ["Ga", 0.0, 0.5, 0.1055], ["Ga", 0.1667, 0.8333, 0.1055], ["Ga", 0.0, 0.0, 0.1055], ["Ga", 0.1667, 0.3333, 0.1055], ["Ga", 0.3333, 0.6667, 0.1055], ["Ga", 0.3333, 0.1667, 0.1055], ["Ga", 0.5, 0.5, 0.1055], ["Ga", 0.6667, 0.8333, 0.1055], ["Ga", 0.5, 0.0, 0.1055], ["Ga", 0.6667, 0.3333, 0.1055], ["Ga", 0.8333, 0.6667, 0.1055], ["Ga", 0.8333, 0.1667, 0.1055], ["N", 0.1667, 0.6667, 0.1185], ["N", 0.3333, 1.0, 0.1185], ["N", 0.1667, 0.1667, 0.1185], ["N", 0.3333, 0.5, 0.1185], ["N", 0.5, 0.8333, 0.1185], ["N", 0.5, 0.3333, 0.1185], ["N", 0.6667, 0.6667, 0.1185], ["N", 0.8333, 1.0, 0.1185], ["N", 0.6667, 0.1667, 0.1185], ["N", 0.8333, 0.5, 0.1185], ["N", 0.0, 0.8333, 0.1185], ["N", 1.0, 0.3333, 0.1185], ["Ga", 0.1667, 0.6667, 0.1582], ["Ga", 0.3333, 1.0, 0.1582], ["Ga", 0.1667, 0.1667, 0.1582], ["Ga", 0.3333, 0.5, 0.1582], ["Ga", 0.5, 0.8333, 0.1582], ["Ga", 0.5, 0.3333, 0.1582], ["Ga", 0.6667, 0.6667, 0.1582], ["Ga", 0.8333, 1.0, 0.1582], ["Ga", 0.6667, 0.1667, 0.1582], ["Ga", 0.8333, 0.5, 0.1582], ["Ga", 0.0, 0.8333, 0.1582], ["Ga", 1.0, 0.3333, 0.1582], ["N", 0.0, 0.5, 0.1712], ["N", 0.1667, 0.8333, 0.1712], ["N", 0.0, 0.0, 0.1712], ["N", 0.1667, 0.3333, 0.1712], ["N", 0.3333, 0.6667, 0.1712], ["N", 0.3333, 0.1667, 0.1712], ["N", 0.5, 0.5, 0.1712], ["N", 0.6667, 0.8333, 0.1712], ["N", 0.5, 0.0, 0.1712], ["N", 0.6667, 0.3333, 0.1712], ["N", 0.8333, 0.6667, 0.1712], ["N", 0.8333, 0.1667, 0.1712], ["Ga", 0.0, 0.5, 0.211], ["Ga", 0.1667, 0.8333, 0.211], ["Ga", 0.0, 0.0, 0.211], ["Ga", 0.1667, 0.3333, 0.211], ["Ga", 0.3333, 0.6667, 0.211], ["Ga", 0.3333, 0.1667, 0.211], ["Ga", 0.5, 0.5, 0.211], ["Ga", 0.6667, 0.8333, 0.211], ["Ga", 0.5, 0.0, 0.211], ["Ga", 0.6667, 0.3333, 0.211], ["Ga", 0.8333, 0.6667, 0.211], ["Ga", 0.8333, 0.1667, 0.211], ["N", 0.1667, 0.6667, 0.224], ["N", 0.3333, 1.0, 0.224], ["N", 0.1667, 0.1667, 0.224], ["N", 0.3333, 0.5, 0.224], ["N", 0.5, 0.8333, 0.224], ["N", 0.5, 0.3333, 0.224], ["N", 0.6667, 0.6667, 0.224], ["N", 0.8333, 1.0, 0.224], ["N", 0.6667, 0.1667, 0.224], ["N", 0.8333, 0.5, 0.224], ["N", 0.0, 0.8333, 0.224], ["N", 1.0, 0.3333, 0.224], ["H", 0.3333, 1.0, 0.2447], ["H", 0.1667, 0.1667, 0.2447], ["H", 0.3333, 0.5, 0.2447], ["H", 0.5, 0.8333, 0.2447], ["H", 0.6667, 0.6667, 0.2447], ["H", 0.6667, 0.1667, 0.2447], ["H", 0.8333, 0.5, 0.2447], ["H", 0.0, 0.8333, 0.2447], ["H", 1.0, 0.3333, 0.2447], ["O", 0.9447, 0.4714, 0.8843], ["O", 0.307, 0.8184, 0.8774], ["O", 0.187, 0.2463, 0.8592], ["Si", 0.3644, 0.0667, 0.6917], ["Si", 0.3434, 0.4879, 0.9535], ["Hf", 0.3358, 0.0081, 0.8779], ["Si", 0.6548, 0.1517, 0.8974], ["O", 0.3654, 0.177, 0.9595], ["O", 0.5426, 0.5121, 0.7043], ["O", 0.0659, 0.2583, 0.6582], ["Si", 0.6886, 0.919, 0.673], ["Hf", 0.3321, 0.3907, 0.8827], ["O", 0.7363, 0.8042, 0.8402], ["Hf", 0.1728, 0.7102, 0.7789], ["O", 0.6963, 0.4132, 0.614], ["O", 0.5085, 0.9896, 0.6063], ["O", 0.9036, 0.9271, 0.7965], ["Si", 0.635, 0.9691, 0.6198], ["Hf", 0.2727, 0.2947, 0.7844], ["O", 0.8178, 0.506, 0.6658], ["O", 0.3657, 0.1889, 0.7978], ["O", 0.4114, 0.7822, 0.9224], ["O", 0.1972, 0.5993, 0.8065], ["O", 0.668, 0.2756, 0.9187], ["O", 0.233, 0.8987, 0.7921], ["Si", 0.3414, 0.0403, 0.8092], ["O", 0.6431, 0.8686, 0.9523], ["O", 0.1352, 0.1101, 0.7667], ["O", 0.8585, 0.0328, 0.9191], ["O", 0.4252, 0.2267, 0.7032], ["O", 0.047, 0.1523, 0.5974], ["O", 0.4629, 0.4572, 0.9674], ["Si", 0.5436, 0.6587, 0.7074], ["O", 0.021, 0.5176, 0.6083], ["Hf", 0.5669, 0.6991, 0.8627], ["Hf", 0.9944, 0.0948, 0.6362], ["O", 0.143, 0.9374, 0.9672], ["O", 0.6501, 0.7915, 0.8993], ["O", 0.3754, 0.5038, 0.7988], ["O", 0.9546, 0.7755, 0.6741], ["O", 0.4101, 0.2709, 0.8993], ["O", 0.3788, 0.6235, 0.7112], ["Si", 0.9596, 0.3331, 0.8799], ["Si", 0.7714, 0.3208, 0.9458], ["O", 0.4185, 0.0855, 0.6606], ["Hf", 0.3406, 0.0045, 0.6254], ["O", 0.8271, 0.8048, 0.9386], ["O", 0.1924, 0.9944, 0.691], ["O", 0.1842, 0.3669, 0.9622], ["Si", 0.4576, 0.3681, 0.6862], ["Si", 0.5226, 0.9064, 0.9403], ["Hf", 0.5087, 0.3556, 0.9333], ["O", 0.6863, 0.9613, 0.8075], ["O", 0.0702, 0.6292, 0.6892], ["O", 0.6291, 0.7563, 0.7326], ["O", 0.2154, 0.5338, 0.6573], ["O", 0.6642, 0.3432, 0.9651], ["O", 0.9206, 0.0716, 0.8395], ["O", 0.8198, 0.7592, 0.6001], ["O", 0.8199, 0.2181, 0.959], ["Si", 0.6699, 0.6881, 0.6157], ["Si", 0.9709, 0.7226, 0.7441], ["O", 0.6365, 0.8249, 0.6087], ["O", 0.9199, 0.4551, 0.9379], ["Si", 0.7436, 0.8737, 0.9248], ["O", 0.1412, 0.4062, 0.7051], ["O", 0.4635, 0.9583, 0.9644], ["O", 0.5883, 0.0005, 0.7616], ["Si", 0.994, 0.5612, 0.9119], ["O", 0.2068, 0.6037, 0.7436], ["Si", 0.9771, 0.9888, 0.7671], ["Si", 0.6905, 0.475, 0.6439], ["Si", 0.9207, 0.6253, 0.6872], ["Hf", 0.0175, 0.1908, 0.9353], ["O", 0.6969, 0.6286, 0.6434], ["O", 0.5946, 0.9501, 0.6512], ["O", 0.1582, 0.626, 0.915], ["O", 0.6126, 0.0267, 0.9185], ["O", 0.5325, 0.5585, 0.6033], ["O", 0.2862, 0.3997, 0.7482], ["Si", 0.1871, 0.3959, 0.6739], ["Si", 0.8115, 0.94, 0.8209], ["O", 0.327, 0.673, 0.6072], ["O", 0.537, 0.1152, 0.8755], ["O", 0.4867, 0.031, 0.8087], ["O", 0.3184, 0.3678, 0.6757], ["O", 0.8261, 0.9544, 0.6553], ["O", 0.1975, 0.8307, 0.6047], ["Si", 0.0617, 0.2243, 0.8386], ["O", 0.443, 0.7093, 0.8355], ["O", 0.1432, 0.1189, 0.9311], ["O", 0.2866, 0.0234, 0.8406], ["O", 0.8753, 0.6396, 0.9662], ["O", 0.8035, 0.2011, 0.8842], ["O", 0.7174, 0.0139, 0.6992], ["O", 0.5053, 0.5021, 0.8635], ["O", 0.3737, 0.4495, 0.9238], ["Si", 0.3608, 0.6347, 0.808], ["O", 0.5979, 0.7534, 0.68], ["O", 0.3436, 0.5942, 0.884], ["O", 0.0618, 0.3248, 0.9032], ["O", 0.1068, 0.9985, 0.6416], ["O", 0.6786, 0.5348, 0.9267], ["O", 0.014, 0.3338, 0.8499], ["O", 0.2019, 0.8285, 0.6539], ["Hf", 0.2421, 0.7408, 0.7102], ["O", 0.9752, 0.1198, 0.9743], ["Si", 0.304, 0.703, 0.8981], ["Si", 0.5473, 0.945, 0.7927], ["Hf", 0.1762, 0.6466, 0.6301], ["O", 0.972, 0.6394, 0.7709], ["O", 0.386, 0.9444, 0.7061], ["Si", 0.8289, 0.6607, 0.9362], ["O", 0.8739, 0.6249, 0.7187], ["O", 0.4246, 0.7779, 0.787], ["O", 0.9457, 0.6765, 0.9141], ["O", 0.7856, 0.0976, 0.6099], ["O", 0.5478, 0.3738, 0.66], ["O", 0.2757, 0.9882, 0.9174], ["O", 0.1194, 0.2627, 0.8083], ["O", 0.3475, 0.1531, 0.6046], ["Hf", 0.7015, 0.9587, 0.7375], ["Si", 0.1075, 0.8963, 0.6655], ["O", 0.14, 0.7909, 0.7356], ["Si", 0.2486, 0.4919, 0.73], ["Si", 0.2287, 0.0461, 0.9425], ["O", 0.945, 0.8504, 0.7492], ["O", 0.3666, 0.6338, 0.9647], ["O", 0.8838, 0.0463, 0.7522]]}, "definitions": "The barrier for holes is the channel's valence edge less the insulator's, and that for electrons is the insulator's conduction edge less the channel's. By our own rule, the glass's valence edge passes over one filled level for every 20 anions, which in oxides usually puts it 0.2 to 0.7 eV under the highest, and with nitrogen can put it further. Its conduction edge passes over up to as many empty levels that are spread over fewer than ten atoms.", "notes_on_the_results": {"known_limit": "Against 12 measured cases on GaN and SiC, ten of this method's conduction edges were within about 0.8 eV, as often high as low. MgO's was about 3 eV too low, and that of an oxide of Al and Ti 1.5 eV too high. So a change in the barrier for electrons between insulators was no better than predicting none. "}, "run_times": ["r²SCAN and HSE06 on the channel's crystal (4 atoms): 11 s on 16 vCPUs (Intel Xeon).", "melt, quench and vibrations of the glass with PET-MAD, 6 runs (111 atoms): 2,100 to 2,562 s each on 4 vCPUs (AMD EPYC).", "r²SCAN relaxation of the glass in the DFT code, 6 runs (111 atoms): 136 to 384 s each on 16 vCPUs (AMD EPYC, Intel Xeon).", "levels of the glass in the DFT code, once with HSE06 and twice with dielectric-dependent PBE0, 6 runs (111 atoms): 381 to 595 s each on 16 vCPUs (AMD EPYC, Intel Xeon).", "melt and quench of the insulator on the channel with PET-MAD, 10 runs (297 atoms): 703 to 1,660 s each on 16 vCPUs (AMD EPYC, Intel Xeon).", "r²SCAN relaxation of the stack in the DFT code, 10 runs (387 atoms): 395 to 1,138 s each on 16 vCPUs (AMD EPYC, Intel Xeon)."]}